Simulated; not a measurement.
{"formula": "CrPTeS3", "space_group": "C2/m", "property": "lattice thermal conductivity", "of": {"temperature_K": 300}, "method": {"name": "the phonons' Boltzmann equation with three-phonon, four-phonon and isotope scattering but none by spins, and wave-like tunnelling between branches, on forces from r²SCAN+rVV10", "program": "The DFT code, phono3py 4.13 and FourPhonon 1.3, with our own scripts for the force constants", "known_error": "In our test of r²SCAN+rVV10 near 300 K on 14 crystals of layers or chains, and none of molecules, it was typically a factor of 1.4 from the measured value, and mostly too high. None of those was a metal or a magnet, or held hydrogen."}, "notes": ["Te and S are ordered here on sites with like surroundings, over which a real sample may mix them at random. The conductivity is the ordered model's. Scattering by disorder is left out, so the disordered alloy's may be several times lower, above all where it mixes unlike masses.", "The conductivity is a mean over directions, for the perfect lattice as it is at 0 K, whether or not that survives to this temperature.", "The force constants were fitted to the forces in 58 randomly displaced supercells, with Born charges found by perturbation theory with PBEsol+U, on the crystal as relaxed in that, with a U of 2.8 eV on Cr.", "Across weak bonds the value is the least sure: in three layered crystals, other random supercells moved it by 11 to 24%, and the ratio of the best direction to the worst by up to 37%.", "The strongest bonds set the cubic forces' share, which says little of a loosely held atom.", "The carriers' medians are weighted by the heat that each mode carries, and that of the free path needn't be the product of the other two. These medians follow whichever modes still carry the heat, so more scattering can raise them.", "The carriers' speed along a direction is only its part that way, and the figures that name no direction are of the mean.", "Branches are counted from the lowest at each wavevector.", "The phonons' mesh has 810 wavevectors, and a listed mode's share of the heat is that of all its equivalent wavevectors together. The modes nearest Γ also stand for the longer waves that the mesh misses, so their shares, and those of the lowest frequencies, depend on the mesh.", "Tunnelling between branches is in the conductivity, and is left out of the shares of the heat and of the medians.", "The grains' walls are taken to scatter every phonon. The values by axis within one grain include tunnelling.", "An element's sites are numbered in the order in which the structure lists them.", "The heat capacity and the diffusivity too are the vibrations' alone.", "Wavevectors q are in the reciprocal axes of the conventional cell.", "The values leave out spin–orbit coupling.", "The remaining notes are on the crystal's structure and ground state.", "Without a U, the gap in r²SCAN+rVV10 of a compound with moments on an open d shell can be several times too narrow.", "r²SCAN+rVV10 can choose the wrong magnetic order, or give one to a crystal that really has none."], "structure": {"cell": {"a": 11.77, "b": 7.607, "c": 6.243, "beta": 90.88}, "sites": [["Cr", "4g", 0, 0.2287, 0], ["P", "4i", 0.1939, 0, 0.1565], ["Te", "4i", 0.4033, 0, 0.222], ["S", "4i", 0.1222, 0, 0.8485], ["S", "8j", 0.1356, 0.2253, 0.2884]], "relaxed_in": "r²SCAN+rVV10", "starting_structure": "a calculated one from the Open Quantum Materials Database"}, "values": {"conductivity_W_per_m_K": 5.1, "conductivity_by_axis_W_per_m_K": {"a": 8.2, "b": 5.9, "c": 1.3}, "isotopically_pure_conductivity_W_per_m_K": 5.2, "conductivity_in_100_nm_grains_W_per_m_K": 2.8, "conductivity_by_axis_within_one_100_nm_grain_W_per_m_K": {"a": 4.4, "b": 3.5, "c": 0.7}, "frequency_below_which_heat_is_carried_in_100_nm_grains_cm-1": {"50%": 47, "90%": 109}, "percent_of_heat_by_the_lowest_three_branches_in_100_nm_grains": 74, "lattice_thermal_diffusivity_mm2_per_s": 3.3, "isochoric_heat_capacity_MJ_per_m3_K": 1.55, "heat_carriers": {"median_free_path_nm": 72, "median_speed_km_per_s": 2.3, "median_lifetime_ps": 28, "percent_of_heat_capacity_that_carries_half_the_heat": 0.98}, "heat_carriers_along_the_best_direction": {"median_speed_km_per_s": 2.3, "median_lifetime_ps": 28, "percent_of_heat_capacity_that_carries_half_the_heat": 0.49}, "heat_carriers_along_the_worst_direction": {"median_speed_km_per_s": 1.2, "median_lifetime_ps": 43, "percent_of_heat_capacity_that_carries_half_the_heat": 0.26}, "frequency_below_which_heat_is_carried_cm-1": {"50%": 38, "90%": 85}, "percent_of_heat_by_frequency_cm-1": {"0 to 20": 11, "20 to 40": 44, "40 to 60": 26, "60 to 80": 7, "80 to 100": 4, "100 to 120": 3, "over 120": 4}, "percent_of_heat_by_branch": {"1": 22, "2": 29, "3": 33, "4": 3, "5": 3, "6": 2, "7 to 36": 8}, "modes_that_carry_the_most_heat": [{"branch": 3, "at": "q = (1/5, 0, 0)", "equivalent_wavevectors": 2, "frequency_cm-1": 29, "speed_km_per_s": 5.0, "lifetime_ps": 100, "percent_of_heat": 3.9}, {"branch": 3, "at": "q = (0, 1/9, 0)", "equivalent_wavevectors": 2, "frequency_cm-1": 20, "speed_km_per_s": 4.1, "lifetime_ps": 180, "percent_of_heat": 3.5}, {"branch": 3, "at": "q = (1/5, 0, −1/9)", "equivalent_wavevectors": 2, "frequency_cm-1": 29, "speed_km_per_s": 4.7, "lifetime_ps": 87, "percent_of_heat": 2.5}, {"branch": 3, "at": "q = (1/5, 0, 1/9)", "equivalent_wavevectors": 2, "frequency_cm-1": 32, "speed_km_per_s": 4.6, "lifetime_ps": 81, "percent_of_heat": 2.1}, {"branch": 2, "at": "q = (1/5, 1/9, 0)", "equivalent_wavevectors": 4, "frequency_cm-1": 20, "speed_km_per_s": 2.7, "lifetime_ps": 120, "percent_of_heat": 2.1}, {"branch": 3, "at": "q = (0, 1/9, 1/9)", "equivalent_wavevectors": 4, "frequency_cm-1": 25, "speed_km_per_s": 3.5, "lifetime_ps": 59, "percent_of_heat": 1.8}, {"branch": 3, "at": "q = (1/5, 1/9, 0)", "equivalent_wavevectors": 4, "frequency_cm-1": 37, "speed_km_per_s": 4.7, "lifetime_ps": 33, "percent_of_heat": 1.7}, {"branch": 2, "at": "q = (0, 1/9, 1/9)", "equivalent_wavevectors": 4, "frequency_cm-1": 18, "speed_km_per_s": 2.9, "lifetime_ps": 65, "percent_of_heat": 1.4}], "heat_capacity_weighted_anharmonic_linewidth_percent_of_frequency": 0.91, "cubic_forces_at_classical_thermal_displacements_percent_of_harmonic": 16, "four_phonon_percent_of_heat_carrying_phonons_scattering": 11, "tunnelling_percent_of_conductivity": 1}, "ground_state": {"method": "r²SCAN+rVV10", "program": "dft", "energy_above_hull_meV_per_atom": 70, "magnetic_order": "antiferromagnetic"}, "notes_on_the_results": {"notes": ["The forces are those of the antiferromagnetic state that was calculated, at 0 K. Its spins then have less symmetry than the crystal, so the fit averages the force constants over their domains, and misses the harmonic forces by 1.1%. Heat that the spins carry is left out, and so is their scattering of phonons. That scattering would lower the lattice's part, above all where the spins are disordered. In our test at 300 K, MnF₂, MnO and MnTe, and NiO and Fe₂O₃ with a U, came out at 0.7 to 1.4 times their measured conductivities, but Cr₂O₃ at 3.4 times.", "The conductivity would be 15% higher without four-phonon scattering, and 4% lower in the relaxation-time approximation.", "Our own correction for the longest sound waves, which phono3py's mesh samples poorly, gives 12% of the conductivity.", "By the fitted force constants, the lowest optical mode at Γ is 67 cm⁻¹, with 69% of its kinetic energy on S (65% on S2), 20% on Te and 10% on Cr; and the lowest mode of the waves that double the cell, at q = (0, 0, 1/2), is 25 cm⁻¹, moving the atoms mostly along a, with 43% of its kinetic energy on Te, 30% on S (19% on S2 and 11% on S1), 17% on Cr and 10% on P. Under 40 cm⁻¹ the fit can be off by tens of cm⁻¹, and can hide a weak instability. A mode can be low because its atoms are heavy, so these shares needn't show which atom is held most loosely.", "A separate calculation of its harmonic spectrum, by frozen waves, found no imaginary mode at its own wavevectors."]}, "run_times": {"this_property": ["Drawing of randomly displaced supercells: 2 s on 4 vCPUs (Intel Xeon).", "r²SCAN+rVV10 single point, 62 runs (spin-polarised): from 26 s (72 atoms, 6 k-points) to 2.0 min (120 atoms, 2×2×2 k-mesh) on 16 vCPUs, summing to 59 min.", "PBEsol+U single point (24 atoms, 18 k-points, spin-polarised): 31 s on 4 vCPUs (Intel Xeon).", "PBEsol+U single point (24 atoms, 96 k-points, spin-polarised): 29 s on 16 vCPUs (Intel Xeon).", "PBEsol+U relaxation, 2 runs (24 atoms, spin-polarised): 23 s (72 k-points, 2 steps) and 32 s (32 k-points, 8 steps) on 16 vCPUs (AMD EPYC).", "PBEsol+U single point with band energies, 3 runs (24 atoms, 72 k-points, spin-polarised): from 26 s (bands at 15 k-points) to 75 s (bands at 144 k-points) on 16 vCPUs, summing to 2.3 min.", "PBEsol+U DFPT permittivity and Born charges with their ground state (24 atoms, 50 k-points, 75-point k-mesh for the density and further k-points of its own for the field's response, spin-polarised): 16 min on 16 vCPUs (Intel Xeon).", "phono3py and FourPhonon, phonon Boltzmann transport with three-phonon scattering and randomly sampled four-phonon processes, after a fit of force constants to given forces (12 atoms, 810 three-phonon q-points): 6.1 min on 16 vCPUs (AMD EPYC).", "Together these used 23 vCPU-hours."]}}